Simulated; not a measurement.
{"formula": "Ni(NO3)2·6H2O", "space_group": "P-1", "property": "relaxed structure and formation energy", "method": {"name": "r²SCAN+U+rVV10 (U = 2.4 eV on Ni)", "program": "dft", "known_error": "On molecular and organic crystals with hydrogen in our tests, none with a Hubbard U, it put 14 formation energies 0.1 eV per atom below their measured enthalpies, and made volumes 5% too small, on average. Its competing phases and elements may have used any of our builds. Put on one zero, their energies agreed within 0.13 meV per atom in nine of ten, but about one magnetic run in fifty ended in another state."}, "notes": ["The hull is built from a list of measured and predicted phases of these elements, in the same method. Most of those were relaxed by a learned potential and then loosely by DFT, which in a few left the potential's cell as it was.", "The energies of the metals with a U, and of O₂, F₂ and Cl₂, each have a shift that is fitted to measured formation enthalpies.", "The formation energy leaves out zero-point energy, which matters with so much hydrogen.", "A label such as N1 counts that element's sites, in the structure's order.", "The formation energy is relative to N₂ molecules, H₂ molecules, Ni's fitted energy and O₂'s fitted energy.", "In our tests on oxides of divalent Mn or Ni, the gap in r²SCAN with a U was mostly too narrow, by up to 1.8 eV.", "r²SCAN+U+rVV10 can choose the wrong magnetic order, or give one to a crystal that really has none."], "caution": "Some of these results are doubtful; see the notes after them.", "values": {"formation_energy_eV_per_atom": -0.944, "energy_above_hull_meV_per_atom": 0, "band_gap_eV": 3.56, "gap_is_direct": false, "least_direct_gap_eV": 3.63, "density_g_per_cm3": 2.19, "volume_Å3_per_atom": 8.17, "magnetic_order": "antiferromagnetic", "kind_of_order_is_decided_in_this_method": false, "net_moment_μB_per_formula_unit": 0.0, "dimensions_of_bonding": 0, "is_polar": false, "nearest_neighbours_Å": {"H–O": 0.97, "N–O": 1.24, "Ni–O": 2.02}, "neighbours": {"N1 and N2": "3 O at 1.24 to 1.27 Å", "H1": "1 O at 0.97 Å, facing 1 O at 2.04 Å (O–H···O 155°)", "H2, H4, H5, H6, H7, H8, H9, H11 and H12": "1 O at 0.98 to 0.99 Å, facing 1 O at 1.75 to 1.92 Å (O–H···O 166 to 177°)", "H3 and H10": "1 O at 0.98 Å, facing 1 O at 1.74 Å (O–H···O 167 to 177°)", "Ni": "6 O at 2.02 to 2.09 Å [NiO₆ octahedron, angles 84 to 94°]", "O1, O7, O8, O9, O10 and O11": "2 H at 0.97 to 0.99 Å (105 to 108° apart) and 1 Ni at 2.02 to 2.09 Å", "O2, O3, O4, O5, O6 and O12": "1 N at 1.24 to 1.27 Å"}, "lowest_mixture_of_other_formulas": [{"formula": "Ni(NO3)2·4H2O", "space_group": "P-1", "share_of_atoms": 0.778, "formation_energy_eV_per_atom": -0.898, "structure_is_from": "Alexandria"}, {"formula": "H2O", "space_group": "R-3", "share_of_atoms": 0.222, "formation_energy_eV_per_atom": -1.085, "structure_is_from": "the Materials Project"}], "energy_above_that_mixture_meV_per_atom": -5}, "measured": ["Measured at 295 K: a = 5.806 Å, b = 7.702 Å, c = 11.686 Å, α = 105.84°, β = 98.45° and γ = 102.20° (Breternitz et al., Journal of Crystal Growth, 2014; COD 1518684). The relaxed volume is 8.0% smaller. In the measured cell, the relaxed fractional coordinates put every atom but H within 0.18 Å of its measured place, and every H within 0.35 Å. A measured place of H is often rough, above all where it was found with X-rays, which hardly see H and put it too near the atom that it is bonded to.", "Measured: density 2.05 g/cm³ (triclinic, 298 K).", "Measured: formation enthalpy -2223.4 kJ/mol for Ni(NO3)2(H2O)6, or -0.85348 eV/atom (298 K).", "Measured: formation enthalpy -528.6 kcal/mol for Ni(NO3)2(H2O)6, or -0.849 eV/atom (298 K).", "Measured: formation enthalpy -2223 kJ/mol for Ni(NO3)2(H2O)6 (298 K).", "Measured: volume 8.61 Å³/atom (100 K, diffraction).", "Measured: volume 8.88 Å³/atom (diffraction)."], "structure": {"cell": {"a": 5.652, "b": 7.597, "c": 11.163, "alpha": 107.13, "beta": 97.64, "gamma": 100.55}, "sites": [["N", "2i", 0.0637, 0.2617, 0.3882], ["N", "2i", 0.2861, 0.0543, 0.1277], ["H", "2i", 0.0858, 0.7191, 0.3957], ["H", "2i", 0.1041, 0.8773, 0.3327], ["H", "2i", 0.1125, 0.1518, 0.887], ["H", "2i", 0.1876, 0.5995, 0.1921], ["H", "2i", 0.2433, 0.4007, 0.1328], ["H", "2i", 0.2731, 0.566, 0.9857], ["H", "2i", 0.2987, 0.6009, 0.6342], ["H", "2i", 0.3405, 0.691, 0.8997], ["H", "2i", 0.3247, 0.013, 0.6211], ["H", "2i", 0.3585, 0.0825, 0.8707], ["H", "2i", 0.3602, 0.1523, 0.5445], ["H", "2i", 0.5537, 0.5472, 0.6377], ["Ni", "2i", 0.3379, 0.3546, 0.7667], ["O", "2i", 0.036, 0.743, 0.3164], ["O", "2i", 0.1501, 0.7782, 0.5891], ["O", "2i", 0.1332, 0.4129, 0.3685], ["O", "2i", 0.1453, 0.1611, 0.1223], ["O", "2i", 0.2044, 0.888, 0.1234], ["O", "2i", 0.2014, 0.1496, 0.3868], ["O", "2i", 0.2477, 0.5675, 0.8975], ["O", "2i", 0.2842, 0.192, 0.8797], ["O", "2i", 0.2982, 0.5364, 0.1441], ["O", "2i", 0.3809, 0.5003, 0.6395], ["O", "2i", 0.4194, 0.1376, 0.6263], ["O", "2i", 0.485, 0.8881, 0.8616]], "relaxed_in": "r²SCAN+U+rVV10 (U = 2.4 eV on Ni)", "before_relaxation": {"source": "a measured one from the Crystallography Open Database", "space_group": "P-1", "cell": {"a": 5.806, "b": 7.702, "c": 11.686, "alpha": 105.84, "beta": 98.45, "gamma": 102.2}, "sites": [["N", "2i", 0.0785, 0.2613, 0.3912], ["N", "2i", 0.2957, 0.0496, 0.1272], ["H", "2i", 0.071, 0.717, 0.376], ["H", "2i", 0.106, 0.842, 0.327], ["H", "2i", 0.144, 0.16, 0.879], ["H", "2i", 0.215, 0.572, 0.177], ["H", "2i", 0.26, 0.428, 0.139], ["H", "2i", 0.275, 0.572, 0.9641], ["H", "2i", 0.301, 0.584, 0.638], ["H", "2i", 0.302, 0.667, 0.893], ["H", "2i", 0.331, 0.049, 0.632], ["H", "2i", 0.333, 0.106, 0.868], ["H", "2i", 0.362, 0.152, 0.5682], ["H", "2i", 0.498, 0.55, 0.645], ["Ni", "2i", 0.328, 0.3572, 0.7675], ["O", "2i", 0.0394, 0.737, 0.3146], ["O", "2i", 0.1306, 0.7799, 0.5904], ["O", "2i", 0.1528, 0.4104, 0.3706], ["O", "2i", 0.1637, 0.1558, 0.1232], ["O", "2i", 0.2081, 0.8844, 0.1239], ["O", "2i", 0.2137, 0.1549, 0.3964], ["O", "2i", 0.2486, 0.5644, 0.8951], ["O", "2i", 0.2777, 0.1914, 0.8737], ["O", "2i", 0.3112, 0.5334, 0.144], ["O", "2i", 0.3663, 0.5111, 0.6508], ["O", "2i", 0.4044, 0.1487, 0.6345], ["O", "2i", 0.4805, 0.8953, 0.8646]]}}, "notes_on_the_results": {"notes": ["DFT reaches this structure both by itself and after a learned potential has taken the relaxation's first steps. No distortion of lower symmetry was looked for, except any that an order of spins or orbitals brings, so the crystal may be unstable against one.", "The lowest orders that were compared lie within 1 meV per magnetic atom of each other, so in this method the crystal would order only below about 10 K, if at all, unless other pairs of spins couple more strongly.", "Its volume ends 8% smaller than in the measured structure from which it began. The calculation leaves out thermal and zero-point expansion.", "The strongest bonds, judged by their lengths, form separate NiO₆H₁₂ and NO₃ groups, and the shortest contact between those is H–O at 1.74 Å. Between atoms other than H it is O–O at 2.71 Å.", "The relaxed crystal is itself among the listed phases, one from the Materials Project, and the Materials Project or the COD lists a sample in its space group.", "The magnetic order is undecided, since the lowest states are too close to rank with confidence.", "Occupations of the d shells' natural orbitals, out of 1 for each spin, with U = 2.4 eV on Ni: Ni, majority 1.00 × 5 and minority 1.00 × 3, 0.13, 0.12.", "The band gap is indirect, from the zone-boundary point k = (0, 0, 0.5) to the zone-boundary point k = (0, 0.5, 0). The least direct gap lies at a point near k = (0.02, 0.3, 0.07). Here k is in the reciprocal axes of the conventional cell."]}, "run_times": {"relaxation_and_ground_state": ["The learned potential PET-OMat, first guess at the structure, which DFT may not use (54 atoms): 33 s on 4 vCPUs (AMD EPYC).", "r²SCAN+U+rVV10 single point, 25 runs: from 7 s (54 atoms, 24 k-points, spin-polarised, light settings) to 35 s (108 atoms, 12 k-points, spin-polarised, light settings) on 16 vCPUs, summing to 5.9 min.", "r²SCAN+U+rVV10 relaxation, 5 runs (54 atoms, spin-polarised): from 25 s (18 k-points, 8 steps) to 56 s (105 k-points, 2 steps) on 16 vCPUs, summing to 2.8 min.", "r²SCAN+U+rVV10 single point with band energies, 2 runs (54 atoms, 105 k-points, spin-polarised): 1.7 min (bands at 114 k-points) and 2.7 min (bands at 61 k-points) on 16 vCPUs.", "Together these used 3.5 vCPU-hours."]}}